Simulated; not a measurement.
{"formula": "Fr3(B12H12)Br", "space_group": "R-3m", "property": "electric field gradients and quadrupole couplings", "method": {"name": "r²SCAN", "program": "dft", "known_error": "In our tests on 74 crystals, 83 quadrupole couplings of various elements lay typically 10% from the measured ones, and within 25% four times in five, though small ones can be far off."}, "notes": ["The gradients are for atoms at rest. Vzz is the tensor's principal value of largest size. A coupling is the size of eQVzz/h, for the isotope's tabulated quadrupole moment Q (Stone, IAEA, INDC(NDS)-0833, 2021). A site's number counts its element's sites in the structure's order.", "We haven't compared a gradient at Fr with measurement, so the known error doesn't cover it.", "Our tests had no ²H.", "The values leave out spin–orbit coupling.", "The remaining notes are on the crystal's structure and ground state.", "Nearly all the compounds of Fr from which the hull is built are copies of like elements' compounds, so a missing competing phase is likelier than usual.", "The gap in r²SCAN is typically 20 to 30% too narrow, by our tests.", "With spin–orbit coupling a gap in r²SCAN is usually too narrow, so it needn't be nearer the real one than the gap without."], "structure": {"cell": {"a": 10.648, "c": 12.07}, "sites": [["Fr", "9d", 0.5, 0, 0.5], ["B", "18h", 0.0556, 0.9444, 0.3887], ["B", "18h", 0.0899, 0.9101, 0.5264], ["H", "18h", 0.0954, 0.9046, 0.3105], ["H", "18h", 0.1538, 0.8462, 0.5458], ["Br", "3a", 0, 0, 0]], "relaxed_in": "r²SCAN", "starting_structure": "a guess, made by putting other elements into another crystal's structure, with its cell estimated from like compounds, by learned potentials and a fit to DFT's volumes"}, "values": {"sites": {"Fr": {"Vzz_1e21_V_per_m2": -12.5, "asymmetry": 0.13}, "B1": {"Vzz_1e21_V_per_m2": -0.75, "asymmetry": 0.0, "isotope": "11B", "quadrupole_coupling_size_MHz": 0.732, "highest_NQR_line_MHz": 0.366}, "B2": {"Vzz_1e21_V_per_m2": -0.65, "asymmetry": 0.01, "isotope": "11B", "quadrupole_coupling_size_MHz": 0.639, "highest_NQR_line_MHz": 0.32}, "H1": {"Vzz_1e21_V_per_m2": 1.98, "asymmetry": 0.04, "isotope": "2H", "quadrupole_coupling_size_MHz": 0.137, "highest_NQR_line_MHz": 0.104}, "H2": {"Vzz_1e21_V_per_m2": 1.97, "asymmetry": 0.02, "isotope": "2H", "quadrupole_coupling_size_MHz": 0.136, "highest_NQR_line_MHz": 0.103}, "Br": {"Vzz_1e21_V_per_m2": -0.73, "asymmetry": 0.0, "Vzz_axis": "along c", "isotope": "79Br", "quadrupole_coupling_size_MHz": 5.42, "highest_NQR_line_MHz": 2.71}}}, "ground_state": {"method": "r²SCAN", "program": "dft", "energy_above_hull_meV_per_atom": 0, "magnetic_order": "none"}, "notes_on_the_results": {"notes": ["By Löwdin's projections, Br's p orbital along the axis of Vzz holds 1.93 electrons, and the two across it 1.93 each on average. These counts move charge from anions to cations, so they compare only between sites with like neighbours, and to about 0.03 electron. In our tests an imbalance of under 0.2 electron followed the gradient poorly."]}, "run_times": {"this_property": ["r²SCAN single point with electric field gradients (28 atoms, 108 k-points): 16 s on 4 vCPUs (Intel Xeon).", "r²SCAN single point (28 atoms, 108 k-points): 28 s on 4 vCPUs (Intel Xeon).", "Together these used 2.9 vCPU-minutes."]}}